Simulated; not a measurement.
{"formula": "KNa3Cu2P2", "space_group": "Pm", "property": "spin–orbit splittings at the band edges", "method": {"name": "r²SCAN with spin–orbit coupling", "program": "dft", "known_error": "In our tests on 11 semiconductors with no atom heavier than tellurium, r²SCAN's split-off energies were typically 5% under the measured ones (in Carrier and Wei, arXiv:cond-mat/0403409), while its gaps are usually too narrow, and its spin splittings have had only one test against measurement (Sakano et al., arXiv:1205.3005)."}, "notes": ["The bands, and so the gap, were made self-consistent with spin–orbit coupling, with no atom moved.", "Coordinates of k are in the reciprocal axes of the conventional cell."], "structure": {"cell": {"a": 5.546, "b": 5.277, "c": 5.972, "beta": 103.94}, "sites": [["K", "1a", 0, 0, 0], ["Na", "1a", 0.3582, 0, 0.6699], ["Na", "1b", 0.0891, 0.5, 0.3703], ["Na", "1b", 0.7329, 0.5, 0.6896], ["Cu", "2c", 0.553, 0.2529, 0.1894], ["P", "1a", 0.7849, 0, 0.4536], ["P", "1b", 0.317, 0.5, 0.923]], "relaxed_in": "r²SCAN", "starting_structure": "a calculated one from the Open Quantum Materials Database"}, "values": {"r²SCAN_gap_without_the_coupling_eV": 0.87, "r²SCAN_gap_with_the_coupling_eV": 0.86, "valence_top_at": "zone-boundary point k = (0.5, 0, −0.5)", "conduction_bottom_at": "Γ", "valence_spin_splitting_meV": 0, "valence_spin_splitting_coefficient_α_eV_Å": "under 0.05", "conduction_spin_splitting_meV": 0, "conduction_spin_splitting_coefficient_α_eV_Å": 0.11}, "ground_state": {"method": "r²SCAN", "program": "dft", "energy_above_hull_meV_per_atom": 27, "magnetic_order": "none"}, "notes_on_the_results": {"notes": ["Without the coupling, neither edge is a threefold level that lies clear of the other bands, so no split-off energy is given.", "Spins at the valence edge: the band's two branches lie within 1 meV of each other. Near the zone-boundary point k = (0.5, 0, −0.5) they have no splitting that is linear in k, or one with a coefficient under 0.05 eV Å. The fit gives about 0.019, which is too small to be resolved here.", "Spins at the conduction edge: the band's two branches lie within 1 meV of each other. Near Γ they part by 2αk, with a linear coefficient α of 0.11 eV Å along [0 1 0] and next to nothing across it. The spins keep mostly to one axis, along [3 0 −2]. Their component along it makes up 96% of their squared length, with each direction of k weighted by its splitting squared. Rashba's pattern makes up 30% of the spins' squared length, with the same weights.", "The remaining notes are on the crystal's structure and ground state.", "At its size, the gap in r²SCAN is typically 20 to 40% too narrow, by our tests, and can be under half the real one."]}, "run_times": {"this_property": ["r²SCAN+SOC single point with band energies (8 atoms, 90 k-points, with a search for the band edges over many further k-points): 34 s on 16 vCPUs (Intel Xeon)."]}}